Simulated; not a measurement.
{"formula": "Ni15O16", "space_group": "R-3m", "property": "orbital make-up of the electronic states", "method": {"name": "r²SCAN+U (U = 2.4 eV on Ni), with Löwdin's projections of the states", "program": "our DFT code", "known_error": "In our tests on eleven compounds of Cr to Ni, VASP's U, which acts on other orbitals than our DFT code's, gave the d states 1 to 9 points more of the valence edge, in one made the lowest empty state another band's, and moved the d states' centre up by up to 0.4 eV and the anion's p down by up to 0.6 in the five where those were compared, while another choice of orbitals often changes a share by 10 to 60% of itself."}, "notes": ["Our DFT code projects the states on free atoms' orbitals, made orthogonal by Löwdin's method, and our own script averages over energy, so counts and shares are approximate.", "A shell's centre is the mean energy of the middle 80% of its filled states, over all its element's atoms, and its marks are the means around their 10% and 90% points. Its count includes its share of the bonds, so a formally empty shell has one too.", "What a shell has below the lowest energy that is counted, as in the 2s bands of N, O and F, is left out, so its count can be short.", "Energies are from the Fermi level, and states are counted down to −12 eV. A shell may have gaps between its marks, so its centre is a mean and needn't be a level. Weight in a distant band can pull a mark far out, and the centre too.", "The U lowers the filled states of the shell that it acts on and raises the empty ones, so these figures depend on its size.", "Densities of states are of both spins, and are converged to about 5%, except beside narrow peaks and in dips. Those at the Fermi level are averaged over about 0.1 eV, so beside a steep edge they take in its tail.", "The rest of the states lies in shells that aren't named, such as most elements' outer s, or in no orbital, as between the atoms. Most metals' empty p shells aren't projected on, so their neighbours' counts and shares take in part of that weight.", "The remaining notes are on the crystal's structure and ground state.", "r²SCAN+U can choose the wrong magnetic order, or give one to a crystal that really has none."], "caution": "The crystal's structure or ground state is in some doubt; see the notes after the results.", "structure": {"cell": {"a": 5.898, "c": 28.748}, "sites": [["Ni", "3a", 0, 0, 0], ["Ni", "6c", 0, 0, 0.2509], ["Ni", "9d", 0.5, 0, 0.5], ["Ni", "9e", 0.5, 0, 0], ["Ni", "18h", 0.1637, 0.8363, 0.581], ["O", "6c", 0, 0, 0.1251], ["O", "6c", 0, 0, 0.3752], ["O", "18h", 0.1549, 0.8451, 0.2113], ["O", "18h", 0.1663, 0.8337, 0.9585]], "relaxed_in": "r²SCAN+U (U = 2.4 eV on Ni)", "starting_structure": "a calculated one from the Materials Project"}, "values": {"filled_shells": {"Ni 3d": {"electrons_per_atom": 8.2, "centre_eV": -3.16, "lower_mark_eV": -5.9, "upper_mark_eV": -1.3}, "O 2p": {"electrons_per_atom": 5.2, "centre_eV": -3.68, "lower_mark_eV": -6.4, "upper_mark_eV": -1.0}}, "states_at_the_fermi_level_per_eV_per_atom": 0.17, "mean_states_per_eV_per_atom_in_ranges_from_the_fermi_level": {"−1.5 to 0 eV": 0.71, "−0.3 to 0 eV": 0.14, "0 to 0.3 eV": 0.13, "0 to 1.5 eV": 0.043}, "shares_at_the_fermi_level_percent": {"O 2p": 66, "Ni 3d": 31, "the rest": 2}, "states_at_the_fermi_level_per_eV_per_atom_of_its_element": {"Ni 3d": 0.11, "O 2p": 0.22}}, "ground_state": {"method": "r²SCAN+U", "program": "our DFT code", "energy_above_hull_meV_per_atom": 33, "magnetic_order": "ferrimagnetic"}, "notes_on_the_results": {"notes": ["Within 1.5 eV of the Fermi level the density of states, per eV and atom and averaged over about 0.1 eV, is highest (1.53) at the lower end of that range. Within 1.5 eV of the Fermi level it is lowest (0.000) at +1.45 eV.", "The remaining notes are on the crystal's structure and ground state.", "The electrons with a U may settle in several states, and this is the lowest that a search found in this cell.", "The ground state's Fermi level lies about 0.6 eV below a gap of about 1.8 eV, with 2 holes between them for every 31 atoms.", "The crystal comes out as a metal with its U, which suits insulators: a U favours moments, and an order of charges or orbitals that would open a gap can be missed."]}, "run_times": {"this_property": ["Our DFT code, r²SCAN+U single point with density of states (31 atoms, 7×7×7 k-mesh, 13×13×13 k-mesh for the density of states, spin-polarised): 3.8 min on 16 vCPUs (AMD EPYC)."]}}